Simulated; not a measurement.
{"formula": "MgTi2Pd4Zn", "space_group": "R-3m", "property": "optical response and colour of a metal", "method": {"name": "r²SCAN", "program": "dft", "known_error": "In our tests on 21 metals, its reflectance near 633 nm missed the measured one by 4 percentage points in the median, but by 19 to 28 in copper, TiN and AuAl₂, and in an earlier test by 38 in VN."}, "notes": ["The spectrum is that of independent particles, without local fields or spin–orbit coupling. The free electrons' damping isn't calculated, but taken as 0.1 eV. The transitions between bands are smeared by 0.1 eV, and their lifetimes, which would smooth peaks and dips, are left out.", "A reflectance is a flat surface's at normal incidence, and the colour is that of its mirror reflection in daylight. They and ε are means over polarisations. The film is free-standing and has that mean ε, and the sunlight is AM1.5G. The sphere is far smaller than the wavelength, and a value for a range is a mean over photon energy. The dip is the lowest clear local minimum from 390 to 750 nm, and its place is only rough.", "The lowest plasmon is taken as the first energy at which ε₁ rises through zero with an ε₂ under 2, or under 5 if that zero is sharp. The strongest peak of energy loss can lie far higher. Over 8 eV ε₁ often grazes zero, so the plasmon can be many eV wide, and another zero could have counted. Its energy hasn't been tested against measurement."], "structure": {"cell": {"a": 4.408, "c": 21.626}, "sites": [["Mg", "3a", 0, 0, 0], ["Ti", "6c", 0, 0, 0.2479], ["Pd", "6c", 0, 0, 0.1253], ["Pd", "6c", 0, 0, 0.3761], ["Zn", "3b", 0, 0, 0.5]], "relaxed_in": "r²SCAN", "starting_structure": "a calculated one from the Alexandria database"}, "values": {"unscreened_plasma_energy_of_free_electrons_eV": 4.44, "polarisation_of_plasmon_and_onset": "none, as they are those of the mean ε", "lowest_plasmon_eV": 11.64, "interband_onset_eV": null, "reflectance_percent": {"450 nm": 41, "550 nm": 46, "633 nm": 54, "650 nm": 54}, "permittivity_at_633_nm": {"ε1": -3.0, "ε2": 16}, "dip_in_reflectance": {"wavelength_nm": 390, "reflectance_percent": 39}, "interband_ε2": {"0.5 eV": 88, "0.75 eV": 38, "1 eV": 17, "1.25 eV": 18, "1.5 eV": 17, "2 eV": 14, "3 eV": 11, "5 eV": 6.7}, "plasmonic_quality_−ε1/ε2_at_633_nm": 0.19, "colour_CIELAB": {"L*": 75, "a*": -2, "b*": 5, "C*": 6}, "sunlight_absorbed_by_an_opaque_piece_percent": 42, "daylight_through_a_10_nm_film_percent": 30, "width_of_hyperbolic_range_eV": 0.0, "absorption_of_a_small_sphere_in_water_um2_per_um3": {"400 to 700 nm": 18, "700 to 1350 nm": 7.1}, "mean_interband_ε2_from_800_to_2500_nm": 31}, "ground_state": {"method": "r²SCAN", "program": "dft", "energy_above_hull_meV_per_atom": 43, "magnetic_order": "none"}, "notes_on_the_results": {"notes": ["The mean ε₁ first rises through zero at 2.11 eV, but with an ε₂ of 12 that is too damped to count as a plasmon. The lowest zero that is sharp, or has little loss, is the plasmon at 11.64 eV.", "Up to 8 eV, the mean ε₂ of the transitions between bands has local peaks of 17 at 3.8 eV and 5.2 at 6.5 eV. It is already over 1 at 0.3 eV, the lowest energy that is looked at, so no onset is given. A clear window, in which it stays under 1 just above the plasmon, is looked for only where the plasmon lies under 5 eV.", "Between 0.5 and 5 eV, a small sphere of it in water absorbs with its most prominent peak at 2.64 eV, where its cross-section for each volume is 24 μm² per μm³ and ε is −0.21 + 11i for the polarisation that absorbs most. By 5 eV that cross-section has risen further, to 79. The sphere's plasmon needs ε₁ near −3.5 and a small ε₂."]}, "run_times": {"this_property": ["r²SCAN single point with independent-particle optics (8 atoms, 500 k-points, 128 bands, k·p interpolation between the k-points): 88 s on 4 vCPUs (AMD EPYC)."]}}